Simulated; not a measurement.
{"formula": "CsSrRuCl6", "space_group": "P312", "property": "refractive index and optical absorption", "method": {"name": "r²SCAN+rVV10 by independent particles, moved to HSE06's gap, without excitons, local fields, phonons or spin–orbit coupling", "program": "dft", "known_error": "We have no test on magnets, and in our tests on 54 other crystals with direct gaps over 1.2 eV, it missed the refractive index measured below the gap by 3% on average."}, "notes": ["The onsets share the error of HSE06's gap. In our one test on a magnet of a 4d or 5d metal HSE06's gap was about 2 eV wider than the measured one, and in 44 magnetic insulators of 3d metals it missed by 0.7 eV on average.", "The remaining notes are on the crystal's structure and ground state.", "Without a U, the gap in r²SCAN+rVV10 of a compound with moments on an open d shell can be several times too narrow.", "r²SCAN+rVV10 can choose the wrong magnetic order, or give one to a crystal that really has none."], "caution": "Some of these results are doubtful; see the notes after them.", "values": {"refractive_index_at_long_wavelengths": 1.69, "electronic_permittivity": 2.87, "refractive_index_at_589_nm": 1.74, "refractive_index_at_589_nm_by_polarisation": {"across c": 1.75, "along c": 1.72}, "birefringence_at_long_wavelengths": 0.016, "birefringence_at_589_nm": 0.039, "abbe_number": null, "onset_of_direct_absorption_at_1_per_μm_eV": 2.29, "onset_above_band_gap_eV": 0.04, "onset_of_direct_absorption_at_10_per_μm_eV": 4.59, "direct_absorption_at_589_nm_per_μm": 0, "efficiency_of_an_ideal_solar_cell_0.5_μm_thick_by_direct_absorption_percent": 4.6}, "structure": {"cell": {"a": 6.898, "c": 7.44}, "sites": [["Cs", "1a", 0, 0, 0], ["Sr", "1d", "1/3", "2/3", 0.5], ["Ru", "1f", "2/3", "1/3", 0.5], ["Cl", "6l", 0.3872, 0.0538, 0.6881]], "relaxed_in": "r²SCAN+rVV10", "starting_structure": "a calculated one from the Alexandria database"}, "ground_state": {"method": "r²SCAN+rVV10", "program": "dft", "energy_above_hull_meV_per_atom": 111, "magnetic_order": "antiferromagnetic", "kind_of_order_is_decided_in_this_method": false}, "notes_on_the_results": {"notes": ["Every transition is moved up by 1.53 eV, which makes the least direct gap 2.25 eV, as in HSE06. That is also its band gap.", "The transition across r²SCAN+rVV10's least direct gap is forbidden or nearly so: its Kane energy 2|p|²/m is under 0.01 eV. No transition at that point up to 3.0 eV higher has a mean Kane energy of 1 eV.", "Some polarisation reaches 1 per μm at 2.27 eV, but from 2.78 to 3.40 eV none does, and only at 3.42 eV do they all. By axis, it is first reached at 2.28 eV across c and 3.40 eV along c. In between, the strongest absorption falls back to 0.00 per μm, at 2.93 eV.", "Up to 9 eV, the mean ε₂, smoothed by 0.1 eV, has peaks of 0.97 at 4.7 eV, 3.8 at 6.2 eV and 5.0 at 7.6 eV.", "The mean index rises by 0.0292 from 656 to 486 nm, for an Abbe number of 25.3, which doesn't count, since the crystal absorbs at or near those wavelengths.", "Sunlight (AM1.5G) offers 9.8 mA/cm² above the band gap of 2.25 eV, of which a film 500 nm thick on a mirror, with no reflection at its front, absorbs 2.6. With only the radiative loss of a perfect absorber with that gap, a film's efficiency would be 4.6%. That is as uncertain as the absorption near the edge.", "The shift exceeds the gap that it corrects, so the strength of the absorption near the edge is uncertain. Where that absorption is strong, the index is uncertain too, even at long wavelengths. In a magnet one shift for all transitions is crude, and those within an ion's own shell, which colour many such crystals, are missing.", "The order of its spins splits polarisations that the given structure makes alike, so the spread of the onsets is unsure, and the birefringence may owe something to that order.", "A weaker band lies below the main absorption, and the onset at 1 per μm may be either's.", "The remaining notes are on the crystal's structure and ground state.", "The magnetic order is undecided, since the lowest states are too close to rank with confidence.", "The gap depends on the order: in r²SCAN+rVV10 and on the same k-points, another state, with a net moment of 1.0 μB per formula unit, has a gap that is 0.13 eV narrower.", "The ground state leaves out spin–orbit coupling, which is strong on Ru, and can change or remove the moments, and with them the order and any gap."]}, "run_times": {"this_property": ["HSE06 single point with band energies (18 atoms, 12 k-points, bands at 4 k-points, spin-polarised): 2.0 min on 16 vCPUs (Intel Xeon).", "r²SCAN+rVV10 single point with independent-particle optics (18 atoms, 96 k-points, 202 bands, k·p interpolation between the k-points, spin-polarised): 3.4 min on 16 vCPUs (Intel Xeon).", "r²SCAN+rVV10 single point with independent-particle optics (18 atoms, 96 k-points, 1 k-point for the optics, 50 empty bands, spin-polarised): 1.9 min on 16 vCPUs (Intel Xeon).", "Together these used 1.9 vCPU-hours."]}}